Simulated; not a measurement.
{"material": "amorphous SiO₂/largely crystalline HfO₂ with an oxide layer of 75% Sr and 25% Li", "family": "dipole layers between amorphous silica and largely crystalline hafnia", "design": {"dopant": "Sr", "codopant": "Li", "share": 25}, "added_cations_1e14_per_cm2": {"Li": 1.81, "Sr": 5.44}, "method": "Learned potentials made this structure. NEP89 quenched the two films, and PET-MAD relaxed them, and then, with every mass set to 25 u, melted the middle of the stack at 5000 K, held it at 3200 K for 4.5 ps, cooled it to 1400 K in 9 ps and then to 100 K, and relaxed it. r²SCAN at 500 eV (PAW, Γ point, dipole correction) then relaxed it for up to 12 steps, towards 0.12 eV/Å. Atoms tagged 0 stayed where the potentials put them, and those tagged 2 moved as one body. The undoped stacks' and crystalline oxides' values were calculated beforehand in the DFT code, with the same PAW files. A threshold shift is the vacuum step of a blank, which is the same stack with a layer of HfO₂, less this stack's.", "check_against_measurements": "This method missed its check: for six elements, differences between mean shifts were 0.32 V off, where 0.25 was allowed and predicting no change gives 0.44. That supports a large change's direction, and not its size. The other quantities are unchecked. No measured shift was compared for Li. Measured with Sr alone, in other stacks: the most negative of five caps of unknown dose (Kirsch et al., Applied Physics Letters, 2008), whose shifts were 0.25 to 0.6 V in size (Sivasubramani et al., VLSI Symposium 2007).", "limits": "There is no silicon channel, gate metal or fixed charge, and the layer was put at the interface by hand. The potentials have no explicit long-range electrostatics. PET-MAD's energies favour large dipoles more than r²SCAN's do, so it probably exaggerates differences between layers. The slab's free faces can set its gap. The melt's height is fixed by an assumed volume for each oxide, which the added thickness mostly repeats.", "note": "This is one small glass. Its step scatters from glass to glass by 0.6 to 1.2 V, depending on the layer, so only the mean of many is a prediction. A state's shares are as the DFT code divides it among the atoms, and another division would give other shares.", "zero_of_the_shifts": "The blank only adds HfO₂ to HfO₂, which should shift nothing, yet its vacuum step lies 0.26 ± 0.05 V from that of the stack with no layer, for an unknown cause. So the zero of these shifts is unsure by about that much, and those from the blank were mostly more negative than the measured ones.", "threshold_shift_of_all_cells_V": {"mean": -1.219, "standard_error": 0.075, "cells": 128, "mean_from_the_stack_with_no_layer": -0.954}, "r2SCAN": {"vacuum_step_hafnia_less_silica_eV": -0.316, "slab_gap_eV": 3.827, "highest_filled_state_shares": {"O": 0.92, "Si": 0.01, "Hf": 0.05, "Li": 0.0, "Sr": 0.01}, "lowest_empty_state_shares": {"O": 0.44, "Si": 0.0, "Hf": 0.55, "Li": 0.0, "Sr": 0.0}, "threshold_shift_V": -1.234, "largest_force_left_eV_per_angstrom": 0.133, "dopants": {"Li": {"effective_coordination_number": 3.26, "oxygen_bond_angstrom": 1.947, "share_of_its_oxygens_on_Si": 0.29, "share_of_its_oxygens_on_Hf": 0.71}, "Sr": {"effective_coordination_number": 5.26, "oxygen_bond_angstrom": 2.525, "share_of_its_oxygens_on_Si": 0.67, "share_of_its_oxygens_on_Hf": 0.56}}, "Si_O_Si_bridges": 42, "oxygens_on_one_Si": 14, "O_O_bonds": 0}, "structure_from_the_learned_potentials": {"cell_angstrom": [10.5, 10.5, 29.0], "elements": "O O Si O O O O O O O Si O O O Si Si O O Si Si O O Si Si O O Si O Si Si O Si Si Si Si Si O Si Si O Si O Si O O O O O Si O O O O O O Si O O O O O O O Si O O Si O O O O O Hf O O Hf O O O O O Hf Hf Hf O Hf O O O O Hf O O O Hf O O Hf Hf O O O O O O O Hf O O O Hf Hf Hf O O O O O O O O Hf O O O Hf Hf Hf O Hf O Hf O O Hf O O O O Hf Hf Hf O O Li Sr Sr O O O O Sr Li Sr O Sr O O Sr", "tags": "010111010010110100001001011111000111000000000101000011110111110111111000211212212211112222212211112211211212211121122121221121121222211211221221111111111111111", "positions_angstrom": [[8.918, 8.432, 8.542], [8.808, 0.704, 12.662], [9.775, 1.052, 7.309], [7.378, 9.796, 10.326], [8.098, 7.207, 10.835], [5.465, 0.723, 11.33], [4.837, 8.443, 8.14], [0.914, 6.974, 13.541], [6.283, 1.078, 8.756], [0.777, 1.049, 6.721], [6.866, 4.142, 16.97], [5.702, 6.305, 5.712], [0.723, 0.552, 11.46], [5.012, 7.055, 10.186], [7.134, 6.383, 6.584], [9.984, 10.21, 12.246], [3.78, 4.45, 5.457], [2.109, 9.531, 5.596], [1.842, 8.138, 6.438], [5.511, 2.351, 8.111], [9.545, 7.34, 15.309], [2.535, 3.349, 7.411], [4.111, 5.93, 6.108], [8.654, 3.3, 10.562], [6.579, 3.515, 7.888], [2.663, 6.769, 11.0], [0.425, 1.517, 10.135], [7.516, 2.839, 16.322], [0.31, 8.077, 14.572], [8.473, 8.586, 10.123], [4.159, 5.885, 7.732], [8.142, 3.76, 7.61], [2.794, 3.078, 8.98], [4.179, 5.349, 16.201], [3.009, 5.131, 11.314], [2.094, 5.71, 14.049], [8.94, 2.442, 7.009], [2.239, 0.499, 6.295], [9.228, 8.556, 6.952], [8.087, 7.658, 6.182], [5.133, 6.892, 8.575], [8.111, 5.044, 6.585], [3.501, 2.99, 6.146], [4.367, 2.756, 9.179], [4.866, 2.257, 6.636], [10.23, 2.844, 10.726], [2.849, 6.98, 5.789], [6.093, 7.529, 14.011], [3.508, 9.333, 8.47], [3.264, 0.193, 7.576], [6.653, 6.576, 8.126], [2.259, 8.384, 8.007], [8.37, 4.28, 11.778], [1.96, 4.876, 12.585], [4.59, 6.937, 16.023], [3.82, 7.939, 10.986], [0.204, 7.961, 6.494], [2.413, 4.337, 9.971], [7.691, 2.022, 10.569], [7.66, 5.61, 17.104], [4.329, 8.631, 12.317], [9.733, 9.093, 11.075], [8.663, 4.085, 9.121], [6.662, 0.787, 10.299], [3.373, 9.298, 10.092], [0.921, 5.079, 15.072], [4.54, 7.704, 14.464], [1.906, 1.828, 9.555], [3.508, 5.25, 17.668], [9.102, 10.183, 6.7], [2.8, 1.732, 5.364], [9.939, 0.973, 8.929], [10.42, 7.957, 23.21], [5.383, 0.19, 19.966], [7.015, 1.236, 18.441], [6.919, 2.709, 23.212], [1.524, 5.465, 20.013], [1.672, 4.002, 23.584], [3.419, 1.234, 21.822], [2.145, 0.796, 14.716], [10.418, 9.208, 21.626], [3.419, 2.708, 23.21], [8.176, 2.384, 14.102], [0.064, 10.428, 19.183], [3.508, 9.368, 17.977], [9.684, 5.247, 15.976], [8.67, 1.563, 23.636], [3.419, 6.485, 21.824], [6.92, 6.484, 21.824], [8.668, 9.252, 23.584], [8.67, 5.372, 22.111], [8.718, 10.376, 20.078], [10.42, 6.486, 21.82], [1.668, 1.561, 23.634], [3.558, 0.569, 18.99], [10.02, 3.479, 17.042], [6.15, 7.797, 18.476], [10.436, 3.879, 19.04], [3.42, 7.958, 23.211], [5.169, 1.562, 23.636], [1.809, 0.417, 19.973], [10.338, 5.804, 17.973], [10.419, 1.235, 21.823], [4.443, 2.609, 19.43], [8.379, 7.691, 19.53], [5.17, 6.812, 23.636], [2.854, 10.024, 16.068], [6.918, 9.207, 21.627], [10.418, 3.959, 21.63], [8.16, 9.834, 17.452], [7.156, 9.542, 19.161], [8.788, 1.456, 17.249], [6.921, 7.957, 23.211], [10.399, 9.383, 13.603], [3.252, 4.766, 15.017], [5.165, 4.003, 23.584], [8.666, 4.004, 23.586], [8.599, 4.394, 14.562], [6.92, 1.235, 21.824], [5.157, 5.472, 20.005], [8.672, 6.811, 23.636], [5.169, 0.122, 22.111], [6.741, 3.962, 18.605], [1.795, 3.194, 18.776], [3.419, 3.958, 21.626], [3.273, 4.375, 19.445], [6.354, 2.354, 19.824], [1.668, 0.122, 22.109], [0.55, 8.57, 18.857], [5.169, 5.372, 22.112], [5.169, 9.252, 23.584], [8.668, 0.123, 22.111], [6.919, 3.957, 21.628], [3.287, 6.883, 13.868], [10.281, 6.968, 19.562], [1.667, 9.252, 23.582], [9.47, 2.148, 19.146], [8.806, 5.239, 20.005], [3.42, 9.206, 21.627], [10.42, 2.708, 23.212], [6.999, 6.107, 19.279], [1.668, 5.372, 22.112], [1.668, 6.812, 23.636], [0.234, 0.59, 17.356], [0.262, 0.199, 15.244], [6.491, 5.827, 12.141], [10.22, 6.033, 11.597], [1.334, 8.731, 15.63], [3.307, 1.233, 17.161], [4.476, 4.77, 11.69], [5.494, 4.416, 16.194], [6.549, 9.93, 13.052], [4.278, 7.694, 18.024], [1.816, 2.825, 16.151], [4.324, 9.279, 14.906], [3.294, 0.504, 12.439], [6.49, 1.611, 13.989], [9.253, 1.26, 15.282], [7.306, 7.895, 16.186]]}, "structure_after_r2SCAN": {"cell_angstrom": [10.5, 10.5, 29.0], "elements": "O O Si O O O O O O O Si O O O Si Si O O Si Si O O Si Si O O Si O Si Si O Si Si Si Si Si O Si Si O Si O Si O O O O O Si O O O O O O Si O O O O O O O Si O O Si O O O O O Hf O O Hf O O O O O Hf Hf Hf O Hf O O O O Hf O O O Hf O O Hf Hf O O O O O O O Hf O O O Hf Hf Hf O O O O O O O O Hf O O O Hf Hf Hf O Hf O Hf O O Hf O O O O Hf Hf Hf O O Li Sr Sr O O O O Sr Li Sr O Sr O O Sr", "tags": "010111010010110100001001011111000111000000000101000011110111110111111000211212212211112222212211112211211212211121122121221121121222211211221221111111111111111", "positions_angstrom": [[8.918, 8.432, 8.542], [8.91, 0.701, 12.572], [9.775, 1.052, 7.309], [7.371, 9.671, 10.29], [8.204, 7.06, 10.792], [5.578, 0.751, 11.321], [4.837, 8.443, 8.14], [1.243, 7.06, 13.394], [6.283, 1.078, 8.756], [0.777, 1.049, 6.721], [7.292, 4.316, 16.676], [5.702, 6.305, 5.712], [0.777, 0.511, 11.36], [5.106, 7.115, 10.187], [7.134, 6.383, 6.584], [10.064, 10.186, 12.174], [3.78, 4.45, 5.457], [2.109, 9.531, 5.596], [1.842, 8.138, 6.438], [5.511, 2.351, 8.111], [9.91, 7.436, 15.182], [2.535, 3.349, 7.411], [4.111, 5.93, 6.108], [8.697, 3.187, 10.492], [6.579, 3.515, 7.888], [2.752, 6.797, 10.887], [0.461, 1.502, 10.092], [8.048, 3.126, 15.956], [0.661, 8.161, 14.433], [8.506, 8.48, 10.135], [4.159, 5.885, 7.732], [8.142, 3.76, 7.61], [2.794, 3.078, 8.98], [4.59, 5.464, 15.849], [3.047, 5.156, 11.153], [2.434, 5.777, 13.881], [8.94, 2.442, 7.009], [2.239, 0.499, 6.295], [9.228, 8.556, 6.952], [8.087, 7.658, 6.182], [5.133, 6.892, 8.575], [8.111, 5.044, 6.585], [3.501, 2.99, 6.146], [4.367, 2.756, 9.179], [4.866, 2.257, 6.636], [10.299, 2.849, 10.686], [2.849, 6.98, 5.789], [6.386, 7.654, 13.63], [3.508, 9.333, 8.47], [3.264, 0.193, 7.576], [6.653, 6.576, 8.126], [2.259, 8.384, 8.007], [8.324, 3.994, 11.814], [2.107, 4.876, 12.494], [4.912, 7.064, 15.65], [3.894, 7.964, 10.97], [0.204, 7.961, 6.494], [2.344, 4.352, 9.885], [7.857, 1.848, 10.419], [8.12, 5.752, 16.845], [4.412, 8.692, 12.298], [9.742, 9.039, 11.075], [8.663, 4.085, 9.121], [6.737, 0.684, 10.249], [3.418, 9.327, 10.093], [1.402, 5.284, 15.06], [4.816, 7.877, 14.03], [1.951, 1.799, 9.535], [3.977, 5.289, 17.331], [9.102, 10.183, 6.7], [2.8, 1.732, 5.364], [9.939, 0.973, 8.929], [10.91, 7.957, 22.86], [5.917, 0.265, 19.588], [7.552, 1.425, 18.034], [7.41, 2.709, 22.862], [2.027, 5.501, 19.687], [2.163, 4.003, 23.234], [3.91, 1.234, 21.473], [2.494, 0.878, 14.446], [10.909, 9.209, 21.276], [3.91, 2.708, 22.86], [8.529, 2.713, 13.782], [0.521, 10.62, 18.852], [3.966, 9.465, 17.682], [10.111, 5.394, 15.832], [9.16, 1.564, 23.287], [3.91, 6.485, 21.475], [7.411, 6.484, 21.474], [9.159, 9.252, 23.234], [9.161, 5.372, 21.762], [9.176, 10.422, 19.706], [10.911, 6.486, 21.471], [2.159, 1.562, 23.285], [4.047, 0.667, 18.688], [10.456, 3.589, 16.819], [6.585, 7.851, 18.151], [10.945, 3.978, 18.818], [3.91, 7.958, 22.862], [5.66, 1.562, 23.286], [2.292, 0.465, 19.639], [10.84, 5.916, 17.736], [10.91, 1.235, 21.474], [4.944, 2.665, 19.09], [8.839, 7.775, 19.197], [5.661, 6.812, 23.286], [3.219, 10.13, 15.833], [7.409, 9.208, 21.278], [10.909, 3.959, 21.28], [8.461, 9.905, 16.986], [7.638, 9.601, 18.739], [9.304, 1.676, 16.866], [7.412, 7.957, 22.861], [10.647, 9.458, 13.515], [3.67, 4.777, 14.707], [5.656, 4.003, 23.235], [9.157, 4.004, 23.236], [9.212, 4.715, 14.159], [7.41, 1.235, 21.474], [5.619, 5.523, 19.676], [9.163, 6.812, 23.287], [5.66, 0.122, 21.761], [7.167, 4.066, 18.282], [2.276, 3.246, 18.48], [3.91, 3.958, 21.276], [3.773, 4.426, 19.11], [6.854, 2.4, 19.483], [2.159, 0.122, 21.759], [0.923, 8.726, 18.496], [5.66, 5.372, 21.762], [5.66, 9.252, 23.235], [9.159, 0.123, 21.761], [7.41, 3.957, 21.278], [3.631, 6.866, 13.563], [10.753, 7.128, 19.275], [2.158, 9.253, 23.232], [10.027, 2.194, 18.85], [9.274, 5.3, 19.677], [3.91, 9.207, 21.277], [10.91, 2.708, 22.862], [7.455, 6.202, 18.991], [2.159, 5.372, 21.762], [2.159, 6.812, 23.286], [0.662, 0.68, 16.97], [0.64, 0.378, 14.923], [6.508, 5.741, 12.004], [10.12, 5.816, 12.021], [1.762, 8.786, 15.413], [3.732, 1.335, 16.876], [4.531, 4.724, 11.363], [5.987, 4.643, 15.815], [6.664, 10.323, 13.208], [4.715, 7.784, 17.665], [2.239, 2.923, 15.883], [4.693, 9.406, 14.678], [3.323, 0.604, 12.161], [6.797, 2.068, 13.821], [9.77, 1.612, 14.904], [7.576, 7.929, 15.808]]}, "run_times": ["melt and quench of 2 cells with the learned potential PET-MAD, 64 runs (159 atoms): 2,457 to 6,247 s each on 4 vCPUs (AMD EPYC, Intel Xeon).", "r²SCAN relaxation, 128 runs (159 atoms): 148 to 805 s each on 16 vCPUs (AMD EPYC, Intel Xeon).", "HSE06 single point, 4 runs (159 atoms): 485 to 818 s each on 16 vCPUs (AMD EPYC, Intel Xeon)."]}